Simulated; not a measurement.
{"formula": "Pb8Cd(BO3)6", "space_group": "R-3", "property": "band gap under pressure", "method": {"name": "r²SCAN, from cells of slightly less and more volume with the shape and atoms relaxed, at 0 K", "program": "dft", "known_error": "In our tests of r²SCAN on nine mostly stiff crystals without moments, the gap's dE/d ln V was on average 1.0 eV from the measured one and its dE/dP 7 meV per GPa, though a soft crystal's error per GPa can be many times that."}, "notes": ["The slopes leave out spin–orbit coupling, which can change them.", "The remaining notes are on the crystal's structure and ground state.", "The gap in r²SCAN is typically 20 to 30% too narrow, by our tests.", "With spin–orbit coupling a gap in r²SCAN is usually too narrow, so it needn't be nearer the real one than the gap without."], "values": {"gap_slope_with_pressure_meV_per_GPa": -111, "gap_slope_with_log_volume_eV": 4.43, "least_direct_gap_slope_with_log_volume_eV": 4.08, "hydrostatic_bulk_modulus_GPa": 40.0}, "structure": {"cell": {"a": 9.663, "c": 18.884}, "sites": [["Pb", "6c", 0, 0, 0.1901], ["Pb", "18f", 0.0299, 0.2713, 0.5827], ["Cd", "3a", 0, 0, 0], ["B", "18f", 0.0132, 0.6031, 0.5694], ["O", "18f", 0.0018, 0.4025, 0.1317], ["O", "18f", 0.0323, 0.1953, 0.0778], ["O", "18f", 0.0672, 0.5581, 0.4155]], "relaxed_in": "r²SCAN", "starting_structure": "a calculated one from the Materials Cloud three-dimensional crystals database, as copied in the data set Massive Atomic Diversity"}, "ground_state": {"method": "r²SCAN", "program": "dft", "energy_above_hull_meV_per_atom": 1, "band_gap_eV": 3.32, "band_gap_with_spin_orbit_eV": 3.22, "magnetic_order": "none"}, "notes_on_the_results": {"notes": ["With 2% less and more volume (steps of 0.02 in ln V), and the shape and atoms relaxed, the pressure changes by +0.85 and −0.75 GPa, which is a bulk modulus of 40.0 GPa. Each 1% of volume changes a by 0.24% and c by 0.51%.", "The r²SCAN gap changes by −94 meV when squeezed and by +84 meV when stretched, so dE/d ln V is 4.43 eV and dE/dP is −110.8 meV per GPa.", "The least direct gap changes by −87 meV when squeezed and by +76 meV when stretched, so its dE/d ln V is 4.08 eV and its dE/dP is −102.1 meV per GPa."]}, "run_times": {"this_property": ["r²SCAN relaxation in a fixed cell, 7 runs (33 atoms, 80 k-points): from 13 s (3 steps) to 28 s (6 steps) on 16 vCPUs (AMD EPYC), summing to 2.3 min.", "r²SCAN single point with band energies, 3 runs (33 atoms, 3×3×3 k-mesh, bands at 33 k-points): 8 to 19 s each on 16 vCPUs, summing to 37 s.", "Together these used 47 vCPU-minutes."]}}